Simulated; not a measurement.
{"formula": "Cs2GeOS2", "space_group": "C2/m", "property": "orbital make-up of the electronic states", "method": {"name": "r²SCAN+rVV10, with Löwdin's projections of the states", "program": "our DFT code", "known_error": "In our tests on 61 crystals, our DFT code and VASP agreed within 0.05 eV on a centre and 1 point on a share nine times in ten, but another choice of orbitals often changes a share by 10 to 60% of itself, and typically moves a centre by 0.1 eV, or by 0.3 for an early metal's d and 0.7 for a metal's p."}, "notes": ["Our DFT code projects the states on free atoms' orbitals, made orthogonal by Löwdin's method, and our own script averages over energy, so counts and shares are approximate.", "A shell's centre is the mean energy of the middle 80% of its filled states, over all its element's atoms, and its marks are the means around their 10% and 90% points. Its count includes its share of the bonds, so a formally empty shell has one too.", "Energies are from the valence-band top, and states are counted down to −12 eV, or −17 for Cs 5p and Ge 4s. A shell may have gaps between its marks, so its centre is a mean and needn't be a level. Weight in a distant band can pull a mark far out, and the centre too.", "The shares of the highest filled and the lowest empty state are means over any states that are degenerate with them. Those within 0.3 eV can differ, since a flatter band nearby can outweigh that state.", "The empty d shell of Cs isn't projected on, so the other atoms' shares take in part of that weight.", "These states are calculated without spin–orbit coupling, which would split Cs 5p.", "The remaining notes are on the crystal's structure and ground state.", "The gap in r²SCAN+rVV10 is typically 20 to 30% too narrow, by our tests."], "caution": "Some of these results are doubtful; see the notes after them.", "values": {"filled_shells": {"Cs 5p": {"electrons_per_atom": 6.0, "centre_eV": -7.41, "lower_mark_eV": -7.8, "upper_mark_eV": -7.0}, "Ge 4s": {"electrons_per_atom": 0.9, "centre_eV": -8.57, "lower_mark_eV": -12.4, "upper_mark_eV": -5.2}, "Ge 4p": {"electrons_per_atom": 1.6, "centre_eV": -4.77, "lower_mark_eV": -11.3, "upper_mark_eV": -1.5}, "O 2p": {"electrons_per_atom": 5.0, "centre_eV": -3.03, "lower_mark_eV": -6.2, "upper_mark_eV": -1.1}, "S 3p": {"electrons_per_atom": 4.9, "centre_eV": -0.96, "lower_mark_eV": -3.8, "upper_mark_eV": -0.2}}, "shares_within_0.3_eV_of_the_valence_band_top_percent": {"S 3p": 92, "O 2p": 3, "the rest": 4}, "shares_within_0.3_eV_of_the_conduction_band_bottom_percent": {"S 3p": 20, "Ge 4s": 16, "O 2p": 3, "the rest": 60}, "shares_of_the_highest_filled_state_percent": {"S 3p": 91, "O 2p": 5, "the rest": 4}, "shares_of_the_lowest_empty_state_percent": {"S 3p": 16, "Ge 4s": 13, "O 2p": 2, "the rest": 69}}, "structure": {"cell": {"a": 14.008, "b": 6.959, "c": 9.837, "beta": 130.29}, "sites": [["Cs", "4i", 0.0636, 0, 0.31], ["Cs", "4i", 0.2911, 0, 0.1883], ["Ge", "4i", 0.3934, 0, 0.832], ["O", "4g", 0, 0.3162, 0], ["S", "4i", 0.2141, 0, 0.7675], ["S", "4i", 0.3936, 0, 0.6135]], "relaxed_in": "r²SCAN+rVV10", "starting_structure": "a calculated one, made by putting other elements into a structure from the Materials Project or the Crystallography Open Database and relaxing it with the learned potential PET-OMat"}, "ground_state": {"method": "r²SCAN+rVV10", "program": "our DFT code", "energy_above_hull_meV_per_atom": 2, "magnetic_order": "none"}, "notes_on_the_results": {"notes": ["What a shell has below the lowest energy that is counted, as in the 2s bands of N, O and F, is left out, so its count can be short. That limit may run through a band here, so the marks and centres of Ge 4p may depend on it.", "The highest energy at which Cs 5p holds most of the states is −7.09 eV, and the next band begins 0.15 eV above that.", "The rest of the states lies in shells that aren't named, such as most elements' outer s, or in no orbital, as between the atoms. At the conduction-band bottom it is so large that the named shells are a poor description. Most metals' empty p shells aren't projected on, so their neighbours' counts and shares take in part of that weight."]}, "run_times": {"this_property": ["Our DFT code, r²SCAN+rVV10 single point with density of states (12 atoms, 5×5×5 k-mesh, 10×10×10 k-mesh for the density of states): 36 s on 16 vCPUs (AMD EPYC)."]}}